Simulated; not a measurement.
{"series": "on α-cristobalite SiO₂(101) with 4.9 single silanols per nm²: first a precursor of Si binds at O–H and loses NMe₂ as HNMe₂; and in this step the radical OH replaces the grafted group's Me, which leaves as a radical", "what_changes": "the rest of the precursor", "about": "These values are gathered from the members' own records, and the series may have further members that aren't given here. A pair of members is compared in the methods that have both. The methods disagree on it if two put it in opposite orders, each by more than any stated margin, and it's otherwise too close to tell if one is within that margin. Signs are counted likewise. A percentage is null where the mean size is within the margin. Agreement between methods doesn't show that they're right.", "quantities": [{"quantity": "the reaction energy, in eV", "methods_and_checks": [{"for": ["SiMe₂(NMe₂)₂"], "about": "Plane-wave PAW DFT on slabs in the DFT code, with no zero-point terms. A learned potential proposed the structures, r²SCAN+rVV10 converged them, and any other method is a single point on those. This sort of step hasn't been checked against measurements. Where 17 of our saddles' energies from the gas were set against experiments, mostly for small molecules on silicon and metals, r²SCAN+rVV10 was off by 0.38 eV on average (70% of their mean size), and too low in 16. On the same structures the error was 0.30 eV (55%) in rev-vdW-DF2, 0.28 eV (51%) in RPBE. RPBE has no dispersion term, so can put a state that dispersion binds, as it does a large adsorbed molecule, far too high. The methods' agreement is therefore also counted without it."}, {"for": ["SiMe₃(NMe₂)"], "about": "Plane-wave PAW DFT on slabs in the DFT code, with no zero-point terms. A learned potential proposed the structures, r²SCAN+rVV10 converged them, and any other method is a single point on those. This sort of step hasn't been checked against measurements. Where 17 of our saddles' energies from the gas were set against experiments, mostly for small molecules on silicon and metals, r²SCAN+rVV10 was off by 0.38 eV on average (70% of their mean size), and too low in 16. On the same structures the error was 0.30 eV (55%) in rev-vdW-DF2, 0.28 eV (51%) in RPBE. RPBE has no dispersion term, so can put a state that dispersion binds, as it does a large adsorbed molecule, far too high. The methods' agreement is therefore also counted without it. A value “on a cluster” is a hybrid's on the slab, corrected to the named method on a cluster that is cut from it, and so isn't independent of that hybrid's."}], "members": [{"member": "SiMe₂(NMe₂)₂", "note": "Its own record lists a doubt.", "r²SCAN+rVV10": -2.0, "HSE06-D3(BJ)": -1.81, "rev-vdW-DF2": -1.9, "RPBE": -1.76, "ωB97M-V": -1.9}, {"member": "SiMe₃(NMe₂)", "note": "Its own record lists a doubt. Its barrier is out of a deeper well, in which a bond has already changed.", "r²SCAN+rVV10": -2.17, "HSE06-D3(BJ)": -1.96, "rev-vdW-DF2": -2.09, "RPBE": -1.94, "ωB97M-V": -2.01}], "agreement": {"margin": 0.03, "all methods but RPBE": {"on_each_member's_sign": {"agree": 2, "disagree": 0}, "on_each_pair's_order": {"agree": 1, "disagree": 0}}, "all methods": {"on_each_member's_sign": {"agree": 2, "disagree": 0}, "on_each_pair's_order": {"agree": 1, "disagree": 0}}, "HSE06-D3(BJ) against r²SCAN+rVV10": {"on_each_member's_sign": {"agree": 2, "disagree": 0}, "on_each_pair's_order": {"agree": 1, "disagree": 0}, "mean_difference": 0.2, "mean_absolute_difference_as_percent_of_the_mean_size": 9.6, "mean_absolute_difference_in_changes_between_members_as_percent_of_their_mean_size": 11.8}, "rev-vdW-DF2 against r²SCAN+rVV10": {"on_each_member's_sign": {"agree": 2, "disagree": 0}, "on_each_pair's_order": {"agree": 1, "disagree": 0}, "mean_difference": 0.09, "mean_absolute_difference_as_percent_of_the_mean_size": 4.3, "mean_absolute_difference_in_changes_between_members_as_percent_of_their_mean_size": 11.8}, "ωB97M-V against r²SCAN+rVV10": {"on_each_member's_sign": {"agree": 2, "disagree": 0}, "on_each_pair's_order": {"agree": 1, "disagree": 0}, "mean_difference": 0.13, "mean_absolute_difference_as_percent_of_the_mean_size": 6.2, "mean_absolute_difference_in_changes_between_members_as_percent_of_their_mean_size": 35.3}, "RPBE against r²SCAN+rVV10": {"on_each_member's_sign": {"agree": 2, "disagree": 0}, "on_each_pair's_order": {"agree": 1, "disagree": 0}, "mean_difference": 0.235, "mean_absolute_difference_as_percent_of_the_mean_size": 11.3, "mean_absolute_difference_in_changes_between_members_as_percent_of_their_mean_size": 5.9}}}]}